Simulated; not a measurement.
{"material": "amorphous Zr₅₇Hf₄₃ oxide", "family": "amorphous high-κ oxides", "design": {"base": "Zr", "second": "Hf", "second_percent": 43, "third": null, "third_percent": 0, "fourth": null, "fourth_percent": 0, "nitrogen": 0}, "nominal_atomic_percent": {"Hf": 14.33, "O": 66.67, "Zr": 19.0}, "method": "One cell of this glass, which learned potentials quenched from the melt and DFT then relaxed. One cell's values scatter about the glass's. Springs kept the hot anions from pairing. So fast a quench leaves more disorder than a real glass has, and the composition may really crystallise or unmix. VASP then calculated the cells in r²SCAN+rVV10 at one k-point, without spin. A cell counts as relaxed if no force is over 0.15 eV/Å. A learned potential proposes how the ions follow a strain or a field, and directions in which it slides are pinned. That can leave one cell's modulus a fifth too high. The moduli are Voigt's averages, an upper bound. Neighbours are counted within 1.32 times the cation's usual distance to its three nearest anions, and their means are over the cations. The mean bond length averages each kind of bond's median. The formation energy is from the elements' crystals and molecules, whose runs had their own cutoff and k-meshes, with no correction. The electrons' responses are plain r²SCAN's. The spectrum is of independent electrons on a finer mesh, with the empty bands raised by HSE06's shift. Tauc's line is fitted where α is 30,000 to 200,000 per cm, and no gap is given where it ends well below the cells' lowest transitions. The index is at 633 nm, from ε∞ in a finite field, with that spectrum's dispersion.", "check_against_measurements": {"summary": "Against measurements on dense films and bulk glasses of oxides and oxynitrides, this method's mean error, and its root-mean-square error in a change, were: density 1% low and 5% (45 cases); Young's modulus 18% low and 21% (29 cases); index 1% high and 3% (34 cases); dielectric constant κ 3% low and 37% (76 cases); Tauc gap 13% low and 23% (31 cases, and 1 with no value). Over amorphous materials of all sorts, they were 1% high and 2% for 50 bond lengths, and 1% high and 13% for 53 coordination numbers. No formation energy or thermal conductivity was compared.", "properties": {"density": {"bar": "met", "least_change_taken_as_resolved": "12%"}, "Young's modulus": {"bar": "missed, with an error in a change of 21% (23% among films), against a bar of 11% and 64% for predicting no change", "least_change_taken_as_resolved": "26%"}, "refractive index": {"bar": "missed, with an error in a change of 4.1% among films, against a bar of 3.5% and 19% for predicting no change", "least_change_taken_as_resolved": "7%"}, "dielectric constant κ": {"bar": "missed, with an error in a change of 37% (45% among films), against a bar of 15% and 90% for predicting no change", "least_change_taken_as_resolved": "57%"}, "Tauc gap": {"bar": "missed, with an error in a change of 23%, against a bar of 9% and 39% for predicting no change", "least_change_taken_as_resolved": "26%"}, "mean bond length": {"bar": "missed, with an error in a change of 2.7% among films, against a bar of 2% and 22% for predicting no change", "least_change_taken_as_resolved": "4%"}, "mean coordination number": {"bar": "missed, with an error in a change of 13% (15% among films), against a bar of 10% and 69% for predicting no change", "least_change_taken_as_resolved": "17%"}}}, "known_limit": "In the comparison with measurements, five of nine films with much La or Zr had a calculated κ of 1.6 to 1.8 times the measured one, though two of LaLuO₃ had a third too little. So a rise in κ that comes from adding either may not be real.", "atoms_in_the_cell": {"Hf": 14, "O": 66, "Zr": 19}, "density_g_per_cm3": 7.299, "youngs_modulus_gpa": 170.887, "mean_coordination": 6.485, "mean_bond_length_angstrom": 2.121, "formation_energy_ev_per_atom": -3.688, "static_dielectric_constant": 23.844, "refractive_index": 2.18, "tauc_gap_ev": 5.057, "bulk_modulus_gpa": 160.749, "shear_modulus_gpa": 64.592, "electronic_dielectric_constant": 4.592, "hse06_gap_between_levels_at_gamma_ev": 4.664, "failures": [], "structure_from_the_learned_potential": {"cubic_cell_side_angstrom": 10.65, "positions_angstrom": {"Hf": [[10.083, 3.043, 7.056], [4.448, 10.625, 10.475], [4.355, 5.417, 10.467], [0.662, 0.176, 7.142], [7.325, 6.064, 3.278], [0.654, 5.302, 9.132], [8.747, 8.713, 4.676], [5.951, 8.2, 8.649], [1.865, 0.442, 1.563], [0.481, 9.054, 10.338], [4.551, 2.919, 1.749], [1.867, 2.063, 4.317], [3.061, 5.669, 2.862], [0.128, 6.254, 5.463]], "O": [[2.783, 2.041, 2.515], [2.724, 9.484, 9.692], [2.289, 1.146, 7.913], [0.38, 8.262, 4.665], [7.11, 7.539, 4.687], [7.371, 10.33, 4.71], [1.284, 9.091, 1.526], [4.573, 9.196, 7.546], [0.269, 3.04, 3.147], [9.106, 7.083, 6.58], [7.567, 1.621, 8.625], [1.896, 5.518, 4.769], [5.167, 6.586, 3.477], [9.452, 9.956, 6.322], [1.283, 7.183, 9.718], [4.372, 8.944, 4.476], [3.987, 6.817, 1.256], [9.329, 6.671, 3.854], [9.454, 4.63, 8.183], [2.813, 5.05, 9.073], [7.424, 6.766, 1.348], [3.161, 0.613, 5.104], [0.382, 9.081, 8.249], [0.485, 1.688, 5.804], [5.686, 1.484, 6.357], [1.279, 3.711, 7.647], [9.883, 5.412, 10.648], [6.423, 9.203, 2.337], [8.908, 2.999, 0.315], [4.6, 3.337, 10.113], [7.098, 4.35, 4.309], [0.265, 0.491, 0.264], [2.196, 9.483, 6.601], [3.374, 7.032, 6.613], [6.012, 4.483, 1.246], [3.132, 4.456, 1.183], [4.292, 4.156, 3.382], [5.621, 2.064, 3.469], [7.839, 7.243, 9.067], [6.697, 4.759, 9.314], [1.281, 0.134, 3.523], [8.436, 1.65, 3.115], [8.773, 4.601, 2.335], [4.688, 5.227, 5.674], [9.88, 7.854, 0.748], [6.68, 3.954, 6.888], [4.083, 3.356, 7.607], [9.977, 4.407, 5.492], [7.263, 9.545, 7.644], [1.069, 6.293, 7.272], [4.802, 1.034, 8.797], [3.65, 10.021, 1.698], [0.987, 5.768, 2.175], [6.258, 6.886, 7.084], [2.532, 7.716, 3.258], [7.957, 0.226, 0.963], [2.931, 1.416, 0.066], [5.971, 9.188, 10.403], [5.532, 1.211, 1.062], [9.095, 9.045, 2.772], [3.088, 3.204, 5.369], [4.38, 7.084, 9.23], [9.086, 9.588, 9.804], [1.036, 3.56, 10.299], [10.162, 1.37, 8.306], [8.557, 2.239, 5.877]], "Zr": [[7.557, 0.622, 6.485], [4.594, 8.37, 2.428], [2.605, 7.981, 8.269], [3.938, 0.379, 6.967], [6.837, 0.597, 2.718], [8.997, 1.185, 10.164], [2.877, 4.923, 6.627], [7.667, 5.541, 7.593], [5.285, 3.371, 5.087], [8.006, 8.791, 0.899], [5.081, 7.233, 5.47], [0.073, 4.097, 1.366], [0.25, 7.672, 2.528], [9.016, 8.595, 7.967], [5.894, 2.852, 8.473], [7.863, 4.887, 0.392], [2.715, 2.801, 9.186], [2.322, 9.349, 4.551], [8.924, 3.268, 3.984]]}}, "structure_relaxed_by_dft": {"cubic_cell_side_angstrom": 10.635, "positions_angstrom": {"Hf": [[10.062, 3.045, 7.068], [4.442, 10.615, 10.456], [4.35, 5.416, 10.441], [0.65, 0.181, 7.124], [7.3, 6.032, 3.254], [0.656, 5.294, 9.126], [8.732, 8.689, 4.666], [5.943, 8.193, 8.633], [1.858, 0.45, 1.561], [0.494, 9.036, 10.322], [4.549, 2.913, 1.743], [1.861, 2.068, 4.314], [3.06, 5.657, 2.855], [0.125, 6.242, 5.45]], "O": [[2.777, 2.048, 2.515], [2.708, 9.478, 9.689], [2.275, 1.151, 7.899], [0.382, 8.245, 4.662], [7.101, 7.508, 4.673], [7.367, 10.302, 4.7], [1.283, 9.088, 1.526], [4.56, 9.199, 7.557], [0.267, 3.042, 3.165], [9.082, 7.064, 6.565], [7.543, 1.61, 8.616], [1.891, 5.499, 4.759], [5.154, 6.569, 3.459], [9.439, 9.94, 6.317], [1.28, 7.169, 9.706], [4.368, 8.93, 4.459], [3.986, 6.81, 1.241], [9.319, 6.647, 3.845], [9.428, 4.626, 8.2], [2.808, 5.043, 9.06], [7.42, 6.753, 1.337], [3.167, 0.615, 5.08], [0.398, 9.063, 8.228], [0.487, 1.701, 5.804], [5.677, 1.48, 6.343], [1.271, 3.706, 7.645], [9.878, 5.405, 0.011], [6.421, 9.177, 2.34], [8.883, 2.999, 0.303], [4.6, 3.337, 10.112], [7.088, 4.335, 4.301], [0.268, 0.499, 0.251], [2.199, 9.489, 6.586], [3.363, 7.038, 6.584], [6.017, 4.484, 1.266], [3.138, 4.455, 1.18], [4.28, 4.145, 3.382], [5.616, 2.054, 3.466], [7.826, 7.239, 9.057], [6.663, 4.782, 9.3], [1.27, 0.146, 3.523], [8.436, 1.637, 3.116], [8.76, 4.586, 2.333], [4.691, 5.221, 5.672], [9.876, 7.833, 0.744], [6.689, 3.946, 6.883], [4.086, 3.368, 7.599], [9.946, 4.403, 5.507], [7.252, 9.522, 7.628], [1.066, 6.281, 7.259], [4.765, 1.065, 8.787], [3.642, 10.016, 1.694], [0.992, 5.751, 2.174], [6.238, 6.879, 7.075], [2.528, 7.697, 3.244], [7.949, 0.212, 0.967], [2.93, 1.421, 0.079], [5.949, 9.171, 10.397], [5.525, 1.202, 1.057], [9.09, 9.021, 2.765], [3.086, 3.195, 5.372], [4.37, 7.075, 9.205], [9.083, 9.569, 9.784], [1.042, 3.556, 10.293], [10.138, 1.361, 8.294], [8.555, 2.224, 5.876]], "Zr": [[7.539, 0.616, 6.48], [4.588, 8.361, 2.408], [2.595, 7.98, 8.238], [3.925, 0.392, 6.951], [6.833, 0.584, 2.722], [8.983, 1.174, 10.152], [2.877, 4.918, 6.622], [7.66, 5.548, 7.564], [5.272, 3.359, 5.079], [7.994, 8.765, 0.892], [5.08, 7.219, 5.447], [0.074, 4.088, 1.374], [0.25, 7.653, 2.513], [9.015, 8.583, 7.954], [5.89, 2.867, 8.474], [7.856, 4.872, 0.374], [2.715, 2.788, 9.173], [2.319, 9.338, 4.536], [8.912, 3.257, 3.994]]}}, "run_times": ["melt and quench on the learned potential PET-MAD-S 1.6 (with VASP's single points, to correct its pressure), 4 runs (99 atoms): 5,641 to 10,044 s each on 4 vCPUs (AMD EPYC, Intel Xeon).", "r²SCAN+rVV10 relaxation in VASP, 6 runs (99 to 102 atoms): 300 to 1,304 s each on 16 vCPUs (AMD EPYC, Intel Xeon).", "r²SCAN response to a field in VASP, 4 runs (99 to 102 atoms): 1,273 to 2,703 s each on 16 vCPUs (AMD EPYC).", "r²SCAN+rVV10 force constants in VASP, 4 runs (99 to 102 atoms): 419 to 910 s each on 16 vCPUs (AMD EPYC, Intel Xeon).", "r²SCAN+rVV10 elastic constants in VASP, 5 runs (99 to 102 atoms): 791 to 1,302 s each on 16 vCPUs (AMD EPYC).", "HSE06 levels in VASP, 4 runs (99 to 102 atoms): 217 to 298 s each on 16 vCPUs (AMD EPYC).", "r²SCAN optical spectrum in VASP, 4 runs (99 to 102 atoms): 589 to 1,066 s each on 16 vCPUs (AMD EPYC, Intel Xeon).", "melt and quench on the learned potential PET-MAD-S 1.6, 2 runs (102 atoms): 5,128 to 8,525 s each on 4 vCPUs (AMD EPYC, Intel Xeon).", "r²SCAN+rVV10 elastic constants in VASP, with no result: 856 s on 16 vCPUs (AMD EPYC)."]}